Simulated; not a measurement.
{"formula": "Zn3BeS4", "space_group": "P-43m", "property": "second-order optical susceptibility", "method": {"name": "r²SCAN perturbation theory to third order, for the electrons at low frequency with the ions held", "program": "The DFT code, with our own scripts for the figures over directions", "known_error": "In our tests on 17 crystals with gaps over 1.5 eV in r²SCAN, a main entry was typically 15% from the one measured with infrared light and at worst 3 times it, in NaNO₂, and small entries were far rougher."}, "notes": ["The response has local fields but no excitons, and keeps r²SCAN's own gap, which is about 3.4 eV on its k-mesh, though a mesh can miss the band edges.", "d is half of χ⁽²⁾, in Voigt's notation with x, y and z along a, b and c. Symmetry, and Kleinman's at low frequency, gives the entries that aren't listed, and all change sign in the inverted crystal.", "A powder's d is Kurtz and Perry's root mean square over orientations, which ignores phase matching. The largest d is a size, without its sign.", "Miller's ratio is the powder's d over the cube of the mean linear susceptibility.", "A direction in square brackets is a lattice vector's.", "The remaining notes are on the crystal's structure and ground state.", "The gap in r²SCAN is typically 20 to 30% too narrow, by our tests."], "values": {"powder_d_pm_per_V": 5.88, "largest_d_with_pump_and_harmonic_polarised_alike_pm_per_V": 8.04, "light_polarised_for_that_d": "along [111]", "d_pm_per_V": {"d14": 6.96}, "refractive_index": 2.306, "miller_ratio_pm_per_V": 0.073}, "structure": {"cell": {"a": 5.26}, "sites": [["Zn", "3c", 0, 0.5, 0.5], ["Be", "1a", 0, 0, 0], ["S", "4e", 0.2356, 0.2356, 0.2356]], "relaxed_in": "r²SCAN", "starting_structure": "a calculated one from the Alexandria database"}, "ground_state": {"method": "r²SCAN", "program": "dft", "energy_above_hull_meV_per_atom": 20, "magnetic_order": "none"}, "run_times": {"this_property": ["r²SCAN DFPT Raman tensors and χ⁽²⁾ with their ground state (8 atoms, 3×3×3 k-mesh, 5×5×5 k-mesh for the density and further k-points of its own for the field's response): 24 s on 16 vCPUs (Intel Xeon)."]}}